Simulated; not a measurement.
{"formula": "Sr4NiO6", "space_group": "R-3c", "property": "dielectric response", "method": {"name": "r²SCAN+U (U = 2.4 eV on Ni) perturbation theory, at 0 K", "program": "dft", "known_error": "In our tests against measurements, in r²SCAN without a U, electronic permittivities under 5, in transition metals' compounds, were typically 10% off (4 crystals), and static ones under 20 were 4% off (85, mostly measured at room temperature)."}, "notes": ["The indices and the reflectance, at normal incidence, hold well below the gap and above the vibrations, and the polarisability is by Clausius and Mossotti's relation. A single permittivity is a mean over directions, and the single index and the reflectance follow from the mean electronic permittivity. The principal indices are listed lowest first, and the birefringence is their spread.", "Tensors have x along a and y in the plane of a and b, and a Born tensor is that of the atom at its site's listed position, with a row for each direction of the field. An element's sites are numbered in the structure's order.", "The listed frequencies are harmonic, at Γ and transverse, with each degenerate set given once. Stability away from Γ wasn't calculated.", "The remaining notes are on the crystal's structure and ground state.", "In a compound of low-spin Fe, Co or Ni without moments, the gap in r²SCAN+U can be too wide as well as too narrow."], "values": {"static_permittivity": 15.2, "electronic_permittivity": 4.8, "ionic_permittivity": 10.4, "refractive_index": 2.19, "principal_refractive_indices": [2.18, 2.18, 2.209], "birefringence": 0.029, "reflectance_below_the_gap": 0.139, "electronic_polarisability_Å3_per_formula_unit": 20.9, "static_permittivity_tensor": [[15.2, 0, 0], [0, 15.2, 0], [0, 0, 15.3]], "electronic_permittivity_tensor": [[4.75, 0, 0], [0, 4.75, 0], [0, 0, 4.88]], "born_charges_e": [{"site": "Sr1", "mean": 2.45, "tensor": [[1.6, 0, 0], [0, 1.6, 0], [0, 0, 4.14]]}, {"site": "Sr2", "mean": 2.6, "tensor": [[2.43, 0, 0], [0, 3.07, 0.64], [0, 0.52, 2.29]]}, {"site": "Ni", "mean": 2.02, "tensor": [[1.88, -0.02, 0], [0.02, 1.88, 0], [0, 0, 2.28]]}, {"site": "O", "mean": -2.04, "tensor": [[-1.66, 0.42, -0.33], [0.27, -2.25, 0.64], [-0.26, 0.57, -2.22]]}], "infrared_active_frequencies_cm-1": [114, 138, 145, 146, 171, 190, 205, 245, 309, 363, 375, 389, 395, 396, 451, 457, 498], "permittivity_that_each_adds": [0.53, 0.0, 0.73, 0.67, 0.32, 2.12, 2.25, 2.14, 0.0, 0.0, 0.01, 0.16, 0.16, 0.15, 0.45, 0.75, 0.01], "other_optical_frequencies_cm-1": [79, 107, 117, 120, 160, 166, 166, 197, 223, 227, 233, 247, 296, 318, 333, 395, 409, 429, 437, 443, 455, 485, 495, 520, 520], "highest_polar_longitudinal_frequency_cm-1": 552}, "structure": {"cell": {"a": 9.574, "c": 11.827}, "sites": [["Sr", "6a", 0, 0, 0.25], ["Sr", "18e", 0.3717, 0, 0.25], ["Ni", "6b", 0, 0, 0], ["O", "36f", 0.0244, 0.1775, 0.4051]], "relaxed_in": "r²SCAN+U (U = 2.4 eV on Ni)", "starting_structure": "a guess, made by putting other elements into another crystal's structure, and relaxing or resizing it with learned potentials"}, "ground_state": {"method": "r²SCAN+U", "program": "dft", "energy_above_hull_meV_per_atom": 18, "magnetic_order": "none"}, "notes_on_the_results": {"notes": ["Of the 10.4 that the ions add to the mean permittivity, 2.25 comes from the vibration at 205 cm⁻¹ (kinetic energy 43% Sr, 37% O and 20% Ni), 2.14 from that at 245 cm⁻¹ (45% O and 45% Sr) and 2.12 from that at 190 cm⁻¹ (49% O, 40% Ni and 12% Sr). The lowest vibration that adds 0.1 or more is at 114 cm⁻¹ (96% Sr), and adds 0.53. The polar vibrations' mean frequency, weighted by what each adds and taken over inverse squares, is 195 cm⁻¹.", "The lowest optical vibration's kinetic energy is 88% Sr and 12% O, and the highest one's 87% O and 13% Ni.", "The structure's symmetry forbids piezoelectricity."]}, "run_times": {"this_property": ["r²SCAN+U DFPT Γ-point phonons, permittivity and Born charges with their ground state (22 atoms, 54 k-points, 96-point k-mesh for the field's response in a reduced basis): 10 min on 16 vCPUs (AMD EPYC)."]}}